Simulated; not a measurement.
{"formula": "Rh3GeBi2", "space_group": "Cmc2_1", "property": "orbital make-up of the electronic states", "method": {"name": "r²SCAN, with Löwdin's projections of the states", "program": "our DFT code", "known_error": "In our tests on 61 crystals, our DFT code and VASP agreed within 0.05 eV on a centre and 1 point on a share nine times in ten, but another choice of orbitals often changes a share by 10 to 60% of itself, and typically moves a centre by 0.1 eV, or by 0.3 for an early metal's d and 0.7 for a metal's p."}, "notes": ["Our DFT code projects the states on free atoms' orbitals, made orthogonal by Löwdin's method, and our own script averages over energy, so counts and shares are approximate.", "A shell's centre is the mean energy of the middle 80% of its filled states, over all its element's atoms, and its marks are the means around their 10% and 90% points. Its count includes its share of the bonds, so a formally empty shell has one too.", "Energies are from the Fermi level, and states are counted down to −12 eV, or −17 for Ge 4s, Ge 4p, Bi 6s and Bi 6p. A shell may have gaps between its marks, so its centre is a mean and needn't be a level. Weight in a distant band can pull a mark far out, and the centre too.", "Densities of states are of both spins, and are converged to about 5%, except beside narrow peaks and in dips. Those at the Fermi level are averaged over about 0.1 eV, so beside a steep edge they take in its tail.", "The rest of the states lies in shells that aren't named, such as most elements' outer s, or in no orbital, as between the atoms. Most metals' empty p shells aren't projected on, so their neighbours' counts and shares take in part of that weight.", "These states are calculated without spin–orbit coupling, which would split Bi 6p."], "values": {"filled_shells": {"Rh 4d": {"electrons_per_atom": 8.4, "centre_eV": -2.5, "lower_mark_eV": -4.5, "upper_mark_eV": -0.9}, "Ge 4s": {"electrons_per_atom": 1.4, "centre_eV": -9.22, "lower_mark_eV": -10.1, "upper_mark_eV": -5.0}, "Ge 4p": {"electrons_per_atom": 2.6, "centre_eV": -3.8, "lower_mark_eV": -6.1, "upper_mark_eV": -1.1}, "Bi 6s": {"electrons_per_atom": 1.7, "centre_eV": -11.33, "lower_mark_eV": -12.5, "upper_mark_eV": -6.1}, "Bi 6p": {"electrons_per_atom": 3.0, "centre_eV": -3.58, "lower_mark_eV": -6.0, "upper_mark_eV": -0.9}}, "states_at_the_fermi_level_per_eV_per_atom": 0.5, "mean_states_per_eV_per_atom_in_ranges_from_the_fermi_level": {"−1.5 to 0 eV": 0.85, "−0.3 to 0 eV": 0.53, "0 to 0.3 eV": 0.52, "0 to 1.5 eV": 0.41}, "shares_at_the_fermi_level_percent": {"Rh 4d": 55, "Bi 6p": 26, "Ge 4p": 8, "Bi 6s": 3, "Ge 4s": 2, "the rest": 5}, "states_at_the_fermi_level_per_eV_per_atom_of_its_element": {"Rh 4d": 0.55, "Ge 4s": 0.067, "Ge 4p": 0.25, "Bi 6s": 0.052, "Bi 6p": 0.39}}, "structure": {"cell": {"a": 11.694, "b": 6.775, "c": 5.755}, "sites": [["Rh", "4a", 0, 0.0428, 0], ["Rh", "8b", 0.126, 0.4603, 0.0275], ["Ge", "4a", 0, 0.301, 0.3113], ["Bi", "8b", 0.1729, 0.1708, 0.7126]], "relaxed_in": "r²SCAN", "starting_structure": "a calculated one from the Alexandria database"}, "ground_state": {"method": "r²SCAN", "program": "our DFT code", "energy_above_hull_meV_per_atom": 35, "magnetic_order": "none"}, "notes_on_the_results": {"notes": ["Within 1.5 eV of the Fermi level the density of states, per eV and atom and averaged over about 0.1 eV, is highest (1.48) at −1.30 eV. Within 1.5 eV of the Fermi level it is lowest (0.31) at +0.85 eV."]}, "run_times": {"this_property": ["Our DFT code, r²SCAN single point with density of states (12 atoms, 6×6×6 k-mesh, 1,452-point k-mesh for the density of states): 85 s on 16 vCPUs (AMD EPYC)."]}}